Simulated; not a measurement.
{"formula": "Cs3NpO4(OH)2·3H2O", "space_group": "C2/c", "property": "lattice thermal conductivity", "of": {"temperature_K": 600}, "method": {"name": "the phonons' Boltzmann equation with three-phonon, four-phonon and isotope scattering, and wave-like tunnelling between branches, on forces from r²SCAN", "program": "The DFT code, phono3py 4.13 and FourPhonon 1.3, with our own scripts for the force constants", "known_error": "In our tests near 300 K, some in PBEsol, crystals that were too anharmonic for this method or had imaginary modes came out at 0.3 to 4 times the measured value."}, "notes": ["The crystal is taken as perfectly ordered, and any mixing of its elements on one kind of site, as in a solid solution, would usually lower the conductivity, and greatly if their masses differ widely.", "An element's sites are numbered in the order in which the structure lists them.", "Np is taken as one isotope, and the defects that radioactive decay leaves in a real crystal, which lower its conductivity, are left out.", "Wavevectors q are in the reciprocal axes of the conventional cell.", "The vibrations are calculated without spin–orbit coupling, which can shift them with such heavy atoms.", "We haven't tested the vibrations of any compound of Np, Pu, Am or Cm against measurement.", "The remaining notes are on the crystal's structure and ground state.", "Where empty 5f levels set the gap, that in r²SCAN can be far narrower than a hybrid functional's, and we haven't tested it against measurement.", "With spin–orbit coupling a gap in r²SCAN is usually too narrow, so it needn't be nearer the real one than the gap without."], "caution": "Some of these results are doubtful; see the notes after them.", "values": {"conductivity_W_per_m_K": null}, "structure": {"cell": {"a": 12.582, "b": 11.5, "c": 8.035, "beta": 92.24}, "sites": [["Cs", "4e", 0, 0.0633, 0.25], ["Cs", "8f", 0.1993, 0.4089, 0.4539], ["Np", "4c", 0.25, 0.25, 0], ["O", "4e", 0, 0.5193, 0.25], ["O", "8f", 0.0715, 0.1839, 0.5817], ["O", "8f", 0.0784, 0.3436, 0.9929], ["O", "8f", 0.186, 0.1238, 0.8817], ["O", "8f", 0.2215, 0.1797, 0.2037], ["H", "8f", 0.0139, 0.2424, 0.5647], ["H", "8f", 0.0303, 0.4275, 0.838], ["H", "8f", 0.0592, 0.385, 0.0921], ["H", "8f", 0.097, 0.186, 0.6975]], "relaxed_in": "r²SCAN", "starting_structure": "a calculated one from the Materials Project"}, "ground_state": {"method": "r²SCAN", "program": "dft", "energy_above_hull_meV_per_atom": 0, "magnetic_order": "none"}, "notes_on_the_results": {"notes": ["The conductivity isn't settled, since at 600 K the calculated widths of its phonons are on average 40.3% of their frequencies, counting none as over 100%, and we trust this perturbation theory only up to 8%. Without four-phonon scattering, whose calculated rates are unsure once they are so high, the mean width would be 10.6%. The fitted force constants give no imaginary phonon.", "The solution itself came to 1.43 W/(m K), as a mean over directions. That and the figures below may be far off, and count as no values. In our tests, crystals that were too anharmonic mostly came out at 0.4 to 0.9 times their measured conductivities, but CuI at 4 times. The force constants were fitted to the forces in 70 randomly displaced supercells, with Born charges found by perturbation theory with r²SCAN.", "By direction, the solution came to 0.97 W/(m K) along a, 1.16 along b and 2.14 along c, and its principal values are 0.89, 1.16 and 2.25. The lowest lies 14° from a.", "The heat capacity is 2.31 MJ/(m³ K). In displacements as large as classical thermal motion's, the cubic forces are 28% of the harmonic ones. The strongest bonds set that figure, which says little of a loosely held atom. Over all the modes, most of which carry little heat, the phonons' widths are on average 40.3% of their frequencies, and would be 10.6% without four-phonon scattering. Four-phonon collisions make 39% of the scattering of those that carry the heat.", "Half of the heat is carried by phonons below 27 cm⁻¹, and nine tenths below 72, in a spectrum that reaches 3712 and whose widest gap runs from 1733 to 2999. Half is carried by free paths of over 2.7 nm, in modes that hold 0.57% of the heat capacity. Half is carried by phonons that are faster than 1.4 km/s, and half by those that live longer than 1.9 ps. These medians follow whichever modes still carry the heat, so more scattering can raise them. Those figures are of the mean over directions. In the worst one, half of the heat is carried by modes that hold 0.41% of the heat capacity, and the carriers' velocities have a median component that way of 0.97 km/s, and their lifetimes a median of 1.4 ps. In the best, those are 0.30%, 1.1 km/s and 2.0 ps.", "By frequency, in steps of 20 cm⁻¹ from zero, the shares of the heat are 25, 53, 9, 5, 2, 1, 1, 0, 0 and 0%, with 5% above 200. By branch, counted from the lowest at each wavevector, the first 6 carry 26, 27, 20, 4, 2 and 1%, and the other 120 together 19%.", "These are the 8 modes with the largest shares of the heat on this mesh of 90 wavevectors, each with its number of equivalent wavevectors, its frequency, speed and lifetime, and their joint share: branch 3 at q = (0, 0, 1/5), ×2, 27 cm⁻¹, 3.1 km/s, 3.2 ps, 8.0%; branch 3 at q = (0, 1/3, 0), ×2, 28 cm⁻¹, 2.5 km/s, 2.2 ps, 4.4%; branch 1 at q = (0, 0, 1/5), ×2, 12 cm⁻¹, 1.4 km/s, 8.6 ps, 4.2%; branch 1 at q = (1/3, 0, 0), ×2, 14 cm⁻¹, 1.7 km/s, 3.6 ps, 2.8%; branch 1 at q = (0, 1/3, 1/5), ×4, 17 cm⁻¹, 1.4 km/s, 3.0 ps, 2.8%; branch 2 at q = (1/3, 1/3, 0), ×4, 21 cm⁻¹, 1.5 km/s, 2.5 ps, 2.8%; branch 2 at q = (1/3, 0, 0), ×2, 14 cm⁻¹, 1.6 km/s, 3.7 ps, 2.6%; branch 2 at q = (1/3, 0, −1/5), ×2, 21 cm⁻¹, 1.8 km/s, 3.2 ps, 2.6%. The modes nearest Γ also stand for the longer waves that the mesh misses, so their shares, and those of the lowest frequencies, depend on the mesh. The four-phonon rates are sampled at random, so the lifetime and share of a mode that is scattered mostly that way can be far off.", "It would be 7% higher without four-phonon scattering, the same with one isotope of each element, and the same by relaxation times, which treat every collision as resisting the flow. Tunnelling between modes gives 93% of it, or 1.3 W/(m K), which is left out of the shares of the heat above. In grains of 100 nm, whose walls scatter every phonon, it is 1.43 W/(m K), or 100% as much. That includes 1.3 W/(m K) of tunnelling, which was calculated again with the walls' scattering added to the modes' widths. Of the heat in those grains, tunnelling aside, half is carried below 27 cm⁻¹ and nine tenths below 73, and the lowest three branches carry 72%. With tunnelling, the conductivity within such a grain is 0.97 W/(m K) along a, 1.16 along b and 2.13 along c. Tunnelling isn't calculated again for the mean values without four-phonon scattering and with one isotope of each element, but is held at 1.3 W/(m K).", "By the fitted force constants, the lowest optical mode at Γ is 40 cm⁻¹, with 46% of its kinetic energy on Np, 38% on Cs (35% on Cs2) and 16% on O; and the lowest mode of the waves that double the cell, at q = (1/2, 1/2, 0), is 25 cm⁻¹, with 59% of its kinetic energy on Cs (30% on Cs2 and 29% on Cs1), 27% on Np and 14% on O. Under 40 cm⁻¹ the fit can be off by tens of cm⁻¹, and can hide a weak instability. A mode can be low because its atoms are heavy, so these shares needn't show which atom is held most loosely.", "At 600 K its phonons are strongly damped. Heat then also shifts their frequencies, which is left out, and can change the value by a third or more. The widths and the four-phonon share may be too high, and the conductivity too low, since the crystal has stiff bonds, with phonons up to 3712 cm⁻¹, and where such bonds swing, as in a molecular ion, this method can overstate four-phonon scattering. Hydrogen's zero-point motion is large, and its effect on the force constants is left out. In our test, r²SCAN gave LiH 1.5 times its measured conductivity, and NaH 3 times a pressed pellet's.", "A separate calculation of its harmonic spectrum, by frozen waves, found no imaginary mode at its own wavevectors."]}, "run_times": {"this_property": ["Drawing of randomly displaced supercells: 6 s on 4 vCPUs (Intel Xeon).", "r²SCAN single point, 74 runs: from 60 s (126 atoms, 4 k-points) to 6.8 min (210 atoms, 2×2×2 k-mesh) on 16 vCPUs, summing to 3.2 h.", "r²SCAN DFPT permittivity and Born charges with their ground state (42 atoms, 30 k-points, 60-point k-mesh for the field's response in a reduced basis): 5.1 min on 16 vCPUs (AMD EPYC).", "phono3py and FourPhonon, phonon Boltzmann transport with three-phonon scattering and randomly sampled four-phonon processes, after a fit of force constants to given forces (42 atoms, 90 three-phonon q-points): 16 min on 16 vCPUs (AMD EPYC).", "Together these used 58 vCPU-hours."]}}